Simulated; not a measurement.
{"formula": "La3Cu2Ge3", "space_group": "Cmcm", "property": "electric field gradients and quadrupole couplings", "method": {"name": "r²SCAN", "program": "dft", "known_error": "In our tests on 74 crystals, 83 quadrupole couplings of various elements lay typically 10% from the measured ones, and within 25% four times in five, though small ones can be far off."}, "notes": ["The gradients are for atoms at rest. Vzz is the tensor's principal value of largest size. A coupling is the size of eQVzz/h, for the isotope's tabulated quadrupole moment Q (Stone, IAEA, INDC(NDS)-0833, 2021). A site's number counts its element's sites in the structure's order.", "At La1, La2, Ge1 and Ge2, a coarser mesh of k-points may change the gradient by up to a quarter, or by 0.04 × 10²¹ V/m² where it is small."], "caution": "The crystal's structure or ground state is in some doubt; see the notes after the results.", "structure": {"cell": {"a": 4.301, "b": 11.137, "c": 15.567}, "sites": [["La", "4c", 0, 0.0725, 0.25], ["La", "8f", 0, 0.358, 0.0953], ["Cu", "8f", 0, 0.3519, 0.6167], ["Ge", "4c", 0, 0.7854, 0.25], ["Ge", "8f", 0, 0.083, 0.0541]], "relaxed_in": "r²SCAN", "starting_structure": "a calculated one from the Alexandria database"}, "values": {"sites": {"La1": {"Vzz_1e21_V_per_m2": -11.6, "asymmetry": 0.78, "isotope": "139La", "quadrupole_coupling_size_MHz": 57.7, "highest_NQR_line_MHz": 11.6}, "La2": {"Vzz_1e21_V_per_m2": 3.31, "asymmetry": 0.8, "isotope": "139La", "quadrupole_coupling_size_MHz": 16.5, "highest_NQR_line_MHz": 3.29}, "Cu": {"Vzz_1e21_V_per_m2": 7.09, "asymmetry": 0.08, "Vzz_axis": "at 88° to its shortest bond (to Ge)", "isotope": "63Cu", "quadrupole_coupling_size_MHz": 37.7, "highest_NQR_line_MHz": 18.9}, "Ge1": {"Vzz_1e21_V_per_m2": 4.19, "asymmetry": 0.05, "isotope": "73Ge", "quadrupole_coupling_size_MHz": 19.8, "highest_NQR_line_MHz": 3.31}, "Ge2": {"Vzz_1e21_V_per_m2": 6.6, "asymmetry": 0.67, "isotope": "73Ge", "quadrupole_coupling_size_MHz": 31.3, "highest_NQR_line_MHz": 5.02}}}, "ground_state": {"method": "r²SCAN", "program": "dft", "energy_above_hull_meV_per_atom": 65, "magnetic_order": "none"}, "notes_on_the_results": {"notes": ["Among the atoms of Cu, Vzz lies along 2 different directions.", "By Löwdin's projections, Cu's d orbitals hold 9.69 electrons, and dxy + dx²−y² − (dxz + dyz)/2 − dz² is −0.02, with z along the axis of Vzz. These counts move charge from anions to cations, so they compare only between sites with like neighbours, and to about 0.03 electron. A positive imbalance makes Vzz more positive, but uneven p orbitals, which aren't counted, often outweigh it.", "The remaining notes are on the crystal's structure and ground state.", "The crystal's relaxation moved far from the starting structure."]}, "run_times": {"this_property": ["r²SCAN single point with electric field gradients, 2 runs (16 atoms): 29 s (288 k-points) and 37 s (576 k-points) on 16 vCPUs (Intel Xeon).", "r²SCAN single point (16 atoms, 288 k-points): 31 s on 16 vCPUs (Intel Xeon).", "Together these used 26 vCPU-minutes."]}}